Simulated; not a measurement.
{"formula": "TaRu3", "space_group": "Pnma", "property": "orbital make-up of the electronic states", "method": {"name": "r²SCAN, with Löwdin's projections of the states", "program": "our DFT code", "known_error": "In our tests on 61 crystals, our DFT code and VASP agreed within 0.05 eV on a centre and 1 point on a share nine times in ten, but another choice of orbitals often changes a share by 10 to 60% of itself, and typically moves a centre by 0.1 eV, or by 0.3 for an early metal's d and 0.7 for a metal's p."}, "notes": ["Our DFT code projects the states on free atoms' orbitals, made orthogonal by Löwdin's method, and our own script averages over energy, so counts and shares are approximate.", "A shell's centre is the mean energy of the middle 80% of its filled states, over all its element's atoms, and its marks are the means around their 10% and 90% points. Its count includes its share of the bonds, so a formally empty shell has one too.", "Energies are from the Fermi level, and states are counted down to −12 eV, or −17 for Ta 5d. A shell may have gaps between its marks, so its centre is a mean and needn't be a level. Weight in a distant band can pull a mark far out, and the centre too.", "Densities of states are of both spins, and are converged to about 5%, except beside narrow peaks and in dips. Those at the Fermi level are averaged over about 0.1 eV, so beside a steep edge they take in its tail.", "The rest of the states lies in shells that aren't named, such as most elements' outer s, or in no orbital, as between the atoms. Most metals' empty p shells aren't projected on, so their neighbours' counts and shares take in part of that weight.", "These states are calculated without spin–orbit coupling, which would split Ta 5d."], "caution": "The crystal's structure or ground state is in some doubt; see the notes after the results.", "structure": {"cell": {"a": 4.839, "b": 8.797, "c": 5.477}, "sites": [["Ta", "4c", 0.0826, 0.25, 0.108], ["Ru", "4c", 0.087, 0.25, 0.6128], ["Ru", "8d", 0.2336, 0.5064, 0.3678]], "relaxed_in": "r²SCAN", "starting_structure": "a calculated one from the Alexandria database"}, "values": {"filled_shells": {"Ta 5d": {"electrons_per_atom": 3.8, "centre_eV": -3.04, "lower_mark_eV": -5.3, "upper_mark_eV": -0.8}, "Ru 4d": {"electrons_per_atom": 7.2, "centre_eV": -2.96, "lower_mark_eV": -5.2, "upper_mark_eV": -0.9}}, "states_at_the_fermi_level_per_eV_per_atom": 0.7, "mean_states_per_eV_per_atom_in_ranges_from_the_fermi_level": {"−1.5 to 0 eV": 0.99, "−0.3 to 0 eV": 0.67, "0 to 0.3 eV": 0.79, "0 to 1.5 eV": 0.85}, "shares_at_the_fermi_level_percent": {"Ru 4d": 73, "Ta 5d": 17, "the rest": 10}, "states_at_the_fermi_level_per_eV_per_atom_of_its_element": {"Ta 5d": 0.49, "Ru 4d": 0.67}}, "ground_state": {"method": "r²SCAN", "program": "our DFT code", "energy_above_hull_meV_per_atom": 108, "magnetic_order": "none"}, "notes_on_the_results": {"notes": ["Within 1.5 eV of the Fermi level the density of states, per eV and atom and averaged over about 0.1 eV, is highest (1.50) at the lower end of that range. Within 1.5 eV of the Fermi level it is lowest (0.64) at −0.10 eV.", "The remaining notes are on the crystal's structure and ground state.", "Another structure of this formula, one from the Materials Project in space group Pm-3m, lies 43 meV per atom below the crystal."]}, "run_times": {"this_property": ["Our DFT code, r²SCAN single point with density of states (16 atoms, 224 k-points, 1,344-point k-mesh for the density of states): 55 s on 16 vCPUs (AMD EPYC)."]}}